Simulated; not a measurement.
{"formula": "Sc4In5", "space_group": "I4/mmm", "property": "relaxed structure and formation energy", "method": {"name": "r²SCAN", "program": "dft", "known_error": "On alloys and other crystals with few anions or none in our tests, it missed measured formation enthalpies by 0.05 eV per atom and volumes by 1.5% on average. Its competing phases and elements may have used any of our builds. Put on one zero, their energies agreed within 0.13 meV per atom in nine of ten, but about one magnetic run in fifty ended in another state."}, "notes": ["A learned potential took the relaxation's first steps, and DFT finished it. No distortion of lower symmetry was looked for, except any that an order of spins or orbitals brings, so the crystal may be unstable against one.", "The hull is built from a list of measured and predicted phases of these elements, in the same method. Most of those were relaxed by a learned potential and then loosely by DFT, which in a few left the potential's cell as it was.", "In our tests the cohesive energies of 22 transition metals missed by 0.4 eV per atom on average, and a compound carries its elements' errors in proportion.", "The states at the Fermi level are averaged over about 0.1 eV.", "A label such as In1 counts that element's sites, in the structure's order.", "The formation energy is relative to hcp Sc (ferromagnetic in r²SCAN, unlike the real metal; the moments lower that metal by about 40 meV per Sc atom) and tetragonal In.", "Our list of phases has no other structure of this formula, so none was compared."], "structure": {"cell": {"a": 9.765, "c": 4.338}, "sites": [["Sc", "8i", 0.3204, 0, 0], ["In", "2a", 0, 0, 0], ["In", "8h", 0.329, 0.329, 0]], "relaxed_in": "r²SCAN", "before_relaxation": {"source": "a calculated one from the Alexandria database", "space_group": "I4/mmm", "cell": {"a": 9.758, "c": 4.388}, "sites": [["Sc", "8i", 0.3227, 0, 0], ["In", "2a", 0, 0, 0], ["In", "8h", 0.3299, 0.3299, 0]]}}, "values": {"formation_energy_eV_per_atom": -0.409, "energy_above_hull_meV_per_atom": 118, "cohesive_energy_eV_per_atom": 3.53, "band_gap_eV": 0.0, "states_at_fermi_level_per_eV_per_atom": 0.69, "unenhanced_sommerfeld_coefficient_mJ_per_K2_per_mol_of_atoms": 1.63, "density_g_per_cm3": 6.05, "volume_Å3_per_atom": 22.98, "magnetic_order": "none", "dimensions_of_bonding": 3, "is_polar": false, "nearest_neighbours_Å": {"In–In": 3.08, "Sc–In": 3.1}, "neighbours": {"Sc": "7 In (4 at 3.10, 1 at 3.13 and 2 at 3.21 Å) and 5 Sc (4 at 3.29 and 1 at 3.51 Å) [cuboctahedron]", "In1": "4 Sc at 3.13 Å and 8 In at 3.21 Å [cuboctahedron]", "In2": "6 In (2 at 3.08, 2 at 3.21 and 2 at 3.34 Å) and 6 Sc (4 at 3.10 and 2 at 3.21 Å) [cuboctahedron]"}, "lowest_mixture_of_other_formulas": [{"formula": "ScIn", "space_group": "P4/mmm", "share_of_atoms": 0.667, "formation_energy_eV_per_atom": -0.556, "structure_is_from": "the Materials Project"}, {"formula": "ScIn2", "space_group": "Cmmm", "share_of_atoms": 0.333, "formation_energy_eV_per_atom": -0.467, "structure_is_from": "the Materials Project"}], "energy_above_that_mixture_meV_per_atom": 118}, "notes_on_the_results": {"notes": ["No lower state came from starting with parallel or opposed spins."]}, "run_times": {"relaxation_and_ground_state": ["The learned potential PET-MAD, first guess at the structure, which DFT may not use (9 atoms): 9 s on 4 vCPUs (Intel Xeon).", "r²SCAN single point, 11 runs: from 6 s (9 atoms, 192 k-points, light settings) to 21 s (9 atoms, 160 k-points, spin-polarised, light settings) on 4 vCPUs (Intel Xeon), summing to 2.5 min.", "r²SCAN single point (18 atoms, 96 k-points, spin-polarised, light settings): 26 s on 16 vCPUs (Intel Xeon).", "r²SCAN relaxation (9 atoms, 180 k-points, 5 steps): 18 s on 4 vCPUs (Intel Xeon).", "r²SCAN single point with band energies (9 atoms, 320 k-points, bands at 129 k-points): 17 s on 16 vCPUs (Intel Xeon).", "Together these used 23 vCPU-minutes."]}}